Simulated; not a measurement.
{"formula": "NbMn3Ga2C2", "space_group": "P3m1", "property": "magnetic ground state among collinear orders", "method": {"name": "r²SCAN", "program": "dft", "known_error": "On metals of V to Ni other than oxides and halides in our tests, it told rightly whether a magnet has a net moment or is an antiferromagnet in 82 of 96, made strong magnets' net moments 14% too large on average, and gave moments to 13 of 22 that have no magnetic order. Its competing phases and elements may have used any of our builds. Put on one zero, their energies agreed within 0.13 meV per atom in nine of ten, but about one magnetic run in fifty ended in another state."}, "notes": ["The moments are spins alone, and a site's is that within a sphere whose radius is about 0.4 of its atom's shortest bond.", "A label such as Mn1 counts that element's sites, in the structure's order.", "Plain r²SCAN's moments in the antiferromagnetic metals that we tested were about right where the measured ones are large, but 1 to 2 μB too high where those are about 2 μB or less. Plain r²SCAN also gives moments, small or large, to many metals that have no magnetic order."], "caution": "Some of these results are doubtful; see the notes after them.", "values": {"magnetic_order": "antiferromagnetic", "kind_of_order_is_decided_in_this_method": false, "net_moment_μB_per_formula_unit": 0.0, "site_moments_μB": {"Nb": [0.07, -0.07], "Mn1": [2.5, -2.5], "Mn2": [2.5, -2.5], "Mn3": [2.67, -2.67], "Ga2": [0.05, -0.05], "C1": [0.31, -0.31], "C2": [0.12, -0.12]}, "list_of_orders": [{"order": "spins opposed in none of the Mn1–Mn2 pairs at 2.69 Å, all of the Mn2–Mn3 pairs at 4.03 Å and all of the Mn1–Mn3 pairs at 6.84 Å", "energy_meV_per_magnetic_atom": -21}, {"order": "the ground state's order (spins opposed in none of the Mn1–Mn2 pairs at 2.69 Å, all of the Mn2–Mn3 pairs at 4.03 Å and none of the Mn1–Mn3 pairs at 6.84 Å)", "energy_meV_per_magnetic_atom": -21}, {"order": "parallel spins", "energy_meV_per_magnetic_atom": 0}, {"order": "spins opposed in all of the Mn1–Mn2 pairs at 2.69 Å, all of the Mn2–Mn3 pairs at 4.03 Å and none of the Mn1–Mn3 pairs at 6.84 Å", "energy_meV_per_magnetic_atom": 40}]}, "structure": {"cell": {"a": 2.99, "c": 12.725}, "sites": [["Nb", "1a", 0, 0, 0], ["Mn", "1a", 0, 0, 0.3363], ["Mn", "1b", "1/3", "2/3", 0.4976], ["Mn", "1b", "1/3", "2/3", 0.8169], ["Ga", "1a", 0, 0, 0.6578], ["Ga", "1b", "1/3", "2/3", 0.1749], ["C", "1c", "2/3", "1/3", 0.4168], ["C", "1c", "2/3", "1/3", 0.8994]], "relaxed_in": "r²SCAN", "starting_structure": "a calculated one from the Open Quantum Materials Database"}, "ground_state": {"method": "r²SCAN", "program": "dft", "energy_above_hull_meV_per_atom": 72}, "notes_on_the_results": {"notes": ["By their coarse meshes of k-points, the list's energies can be several meV off.", "The magnetic order is undecided, since the lowest states are too close to rank with confidence. One of them has a net moment of 2.2 μB per formula unit, and the values are for another. Spins are parallel out to 4.02 Å, and opposed in all of the Mn2–Mn3 pairs at 4.06 Å and in none of the Mn1–Mn2 pairs at 5.01 Å. The spins form (001) layers 2.0 to 6.6 Å apart, three up and three down.", "This is the lowest state found from 22 collinear starts. The list's distances and energies, per Mn, are from rougher runs with fewer k-points, on the structure relaxed from parallel spins. With the two compared states relaxed and with the full k-points, this state lies 21 meV per Mn below parallel spins. The order that is lowest in the list ends 0.9 meV per Mn above this one. The list leaves out further states, from +1.1 up."]}}